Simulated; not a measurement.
{"formula": "VSe2", "space_group": "P-3m1", "property": "the elastic constants, and the bulk, shear and Young's moduli", "method": {"name": "small strains, starting from the crystal as relaxed in PBEsol", "program": "our DFT code", "run_in": "PBEsol", "as_run": ["Our DFT code strained the relaxed crystal, in PBEsol."], "by_quantity": ["bulk modulus: PBEsol, Hill's mean"], "in_general": "The cell is strained slightly along each independent direction, its atoms are relaxed, and the elastic constants are read from the stresses, in the ground state's own method and magnetic order. The moduli are Hill's means for a dense polycrystal at 0 K. They say how a perfect crystal gives at first, and nothing of when it yields or breaks. Our DFT code, VASP or ABINIT gives the forces and stresses, and our own scripts fit the constants to them. Outside our DFT code they also relax the atoms, and they correct VASP's stress for its cutoff.", "caveats": ["The ground state's runs didn't search the filling of the open d or f shell, so a state of lower energy, perhaps with a gap, may have been missed."]}, "notes": ["Our DFT code strained the relaxed crystal, in PBEsol."], "caution": "Some of these results are doubtful; see the notes after them.", "structure": {"cell": {"a": 3.277, "c": 6.176}, "sites": [["V", "1a", 0, 0, 0], ["Se", "2d", "1/3", "2/3", 0.2543]], "relaxed_in": "PBEsol", "starting_structure": "a calculated one from the Materials Project"}, "values": {"bulk_modulus_in_GPa": 37, "shear_modulus_in_GPa": 27, "Young's_modulus_in_GPa": 66}, "notes_on_the_results": {"notes": ["Elastic constants in GPa (atoms relaxed under strains of about 2%, x along a and y in the plane of a and b): C₁₁ = 144, C₁₂ = 28.2, C₁₃ = 15.7, C₃₃ = 27.9, C₄₄ = 14.2, C₁₄ = −5.5.", "A polycrystal, by Hill's mean: bulk modulus 37.2 GPa, shear modulus 27.2 GPa, Young's modulus 65.5 GPa, Poisson's ratio 0.21. The crystal is so anisotropic that the mean is only a rough guide, since Reuss's and Voigt's bounds put the bulk modulus between 26.1 and 48.2 GPa and the shear modulus between 20.1 and 34.3 GPa."]}, "run_times": {"this_calculation": ["Our DFT code, PBEsol relaxation in a fixed cell for the elastic constants, 5 runs (6 atoms, 2,646 k-points, spin-polarised): from 20 s (1 step) to 2.9 min (4 steps) on 16 vCPUs, summing to 11 min."]}}